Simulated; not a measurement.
{"formula": "Ga2O3", "crystal": "α-Ga2O3", "space_group": "R-3c", "property": "how much a point defect lowers the lattice thermal conductivity", "of": {"defect": "Ni on Ga's site", "site": "12c (0, 0, 0.1448)", "charge": -1, "unpaired_electrons": 2, "guest's_distance_from_that_site_in_r²SCAN_Å": 0.03, "masses_amu": {"Ni": 58.7, "Ga": 69.7}, "1e20_per_cm3_as_percent_of_the_atoms": 0.097}, "series": ["Defects on Ga's site in α-Ga2O3, at a charge of −1, as scatterers of heat", "Ni on Ga's site in α-Ga2O3, at each charge, as a scatterer of heat", "Ni on Ga's site in different crystals, at a charge of −1, as a scatterer of heat"], "method": {"programs": "VASP 6.6.1 for the forces, phono3py 4.13 for three-phonon scattering and the Boltzmann equation, FourPhonon 1.3 for four-phonon scattering, and our own scripts for the sum over the three lowest branches, isotope scattering (by Tamura's formula), relaxations, force constants and T-matrix", "steps": ["The defect's spin and starting structure were taken from a separate search of ours in VASP, among several structures. By that search's energies in r²SCAN, set against HSE06's band edges, this is its stable charge for Fermi levels from 2.32 to 4.64 eV above the valence-band top, in a gap of 4.64 eV.", "It was relaxed in r²SCAN in supercells of 80 and 160 sites, and from r²SCAN's structure in HSE06 and in PBEsol in 80, each at that method's own lattice constants, in a uniform background charge, with its spin held. Its distances and stretching constants are given for the large supercell in r²SCAN, and for the small one in the other two. ", "In each of those, force constants were calculated for the guest and its first neighbours, and for any far-moved or spin-bearing atoms and their neighbours, by moves of ±0.02 Å, with symmetry used for equivalent atoms. In r²SCAN's small supercell that was done for the nearest 11 atoms, out to about the second neighbours, and every method takes the outer ones' part from there. HSE06 and PBEsol take the change from the small supercell to the large one from r²SCAN. Further out, to about 8 Å, the change in the force constants comes from the defect's strain and the pure crystal's third-order constants.", "Each phonon's rate of scattering is the T-matrix's, which holds to all orders for one defect in an endless crystal (after Mingo and others, 2010). It's averaged over the defect's orientations, multiplied by the concentration, and added to the phonon's other rates. A rate that is given for a frequency is a weighted mean over the phonons within about 12% of it, each scaled to it as the fourth power (or within about 20% and as the square, for the pure crystal's). So near a sharp resonance it can be far from the rate at that very frequency. Mass and bonds interfere, so their separate parts don't add up to the whole. A resonance here is a frequency at which one scattering channel's phase shift rises through an odd multiple of π/2, where that channel scatters as strongly as it can. It may be sharp or very broad, and is counted only if the shift goes on by at least 0.1π before it falls back. The shifts are found with the crystal's spectrum smoothed over about 0.2% of its highest frequency, so a resonance that needs a sharper feature of that spectrum, such as a flat band's edge, isn't counted. In 200 tests on coarser grids of frequencies and wavevectors, 96% gave the same result within 3%. In the others the lowest resonance moved by up to 60%, or was found on only one grid.", "The pure crystal was relaxed in each method, at 0 K and with no thermal expansion. HSE06's was relaxed in r²SCAN with the hybrid's change in the forces and stress added, as found in a supercell of 80 atoms.", "Its harmonic force constants come from moving each atom by ±0.02 Å, in r²SCAN in a supercell of 160 atoms. HSE06's and PBEsol's are those, plus the method's own difference from r²SCAN in 80 atoms. Each supercell has one k-point, away from Γ, and a cutoff of 420 eV. The dipoles' long-range part has VASP's Born charges in PBEsol, and the electronic permittivity in r²SCAN from our DFT code. It's multiplied by 1.05 in HSE06 and 0.90 in PBEsol, as fitted to their distant force constants.", "Its third- and fourth-order constants were fitted to the forces in small, randomly shaken supercells, in r²SCAN and in PBEsol. HSE06 has no fit of its own. It takes r²SCAN's, with the third order multiplied by 0.96, the ratio of the two methods' cubic forces in one shaken supercell.", "The conductivity is the lattice's alone, with three-phonon, four-phonon and natural isotope scattering, and is a mean over directions unless one is named. Relaxation times were summed over a mesh of 2,535 wavevectors, except in the three lowest branches, which our own script summed over 6,000 distinct ones that crowd towards Γ. There the three- and four-phonon rates are interpolated, with the three-phonon ones near Γ calculated on meshes two and four times as fine. For longer waves than were calculated, both are taken to fall as the square of the frequency. What the full solution of the Boltzmann equation adds to the relaxation times' result was taken from a mesh of 441 wavevectors, and the tunnelling between branches was added."], "known_error": "This method missed our pass mark against measurements at 300 K. For 11 impurities that give few free carriers, r²SCAN's added thermal resistivity is typically off by a factor of 1.6, either way, where the mark was 1.5. The worst three are off by 2.5 to 3, and the conductivity itself typically by 22%. Of 21 pairs of their samples that differ clearly, 15 are in the right order. A twelfth impurity gave no result. No oxide is in that check. It's much worse for dopants that give free carriers. For five in Si, 3C-SiC and GaN, the measured added resistivity is typically four times r²SCAN's, and can be far more, probably because the carriers' own scattering is left out. So these values aren't those of a crystal with that many free carriers. The change in the force constants is cut off beyond the nearest atoms, in every method alike. Against r²SCAN's own forces for a frozen sound wave, on ten dopants, that put the bonds' part of the scattering off by about 10% in the middle of the acoustic band, and by a typical factor of 1.5 (2.7 at worst) at the lowest frequencies tested, either way. Against published calculations of 12 defects, r²SCAN's added resistivity is within 40% for nine. For three shallow dopants it's about two to four times smaller than theirs, which we haven't explained."}, "results": {"r²SCAN": {"mean_conductivity_at_300_K_without_free_carriers_W_per_m_K": {"pure": 16.2, "1e17 per cm³": 16.2, "1e18 per cm³": 16.2, "1e19 per cm³": 16.2, "1e20 per cm³": 15.9, "1e21 per cm³": 14.2}, "defects_per_cm3_that_lower_it_by": {"a tenth": 7.9e+20, "half": "over 1e21"}, "with_1e20_defects_per_cm3": {"fall_at_300_K_percent": 1.6, "added_thermal_resistivity_at_300_K_m_K_per_kW": 0.99, "conductivity_at_300_K_with_part_of_the_scattering_W_per_m_K": {"the change of mass alone": 16.1, "the change of the bonds alone": 15.9}, "other_conductivities_W_per_m_K": {"across c, at 300 K": {"pure": 16.4, "with_defects": 16.2}, "along c, at 300 K": {"pure": 15.7, "with_defects": 15.4}, "at 200 K": {"pure": 28.0, "with_defects": 27.2}, "at 400 K": {"pure": 11.6, "with_defects": 11.4}, "at 600 K": {"pure": 7.45, "with_defects": 7.41}, "with boundaries that limit free paths to 20 nm, at 300 K": {"pure": 5.98, "with_defects": 5.87}, "with boundaries that limit free paths to 100 nm, at 300 K": {"pure": 9.24, "with_defects": 9.05}, "with boundaries that limit free paths to 1000 nm, at 300 K": {"pure": 13.1, "with_defects": 12.9}}, "below_which_half_of_the_heat_is_carried_by_relaxation_times_at_300_K": {"frequency_THz": {"pure": 2.6}, "free_path_nm": {"pure": 65}}, "mean_scattering_rates_of_phonons_at_300_K_per_ns": {"1.5 THz": {"by_the_defects": 0.07, "by_their_mass_alone": 0.0061, "by_their_bonds_alone": 0.074, "in_the_pure_crystal": 40}, "2 THz": {"by_the_defects": 0.26, "by_their_mass_alone": 0.021, "by_their_bonds_alone": 0.29, "in_the_pure_crystal": 70}, "3 THz": {"by_the_defects": 2.2, "by_their_mass_alone": 0.15, "by_their_bonds_alone": 2.4, "in_the_pure_crystal": 180}, "4 THz": {"by_the_defects": 15, "by_their_mass_alone": 0.95, "by_their_bonds_alone": 14, "in_the_pure_crystal": 370}, "6 THz": {"by_the_defects": 19, "by_their_mass_alone": 2.7, "by_their_bonds_alone": 12, "in_the_pure_crystal": 420}, "8 THz": {"by_the_defects": 15, "by_their_mass_alone": 3.8, "by_their_bonds_alone": 24, "in_the_pure_crystal": 850}}}, "lowest_resonance": "none up to 8.6 THz, below which over 90% of the pure crystal's heat is carried", "the_guest's_neighbours": [{"to": "3 O", "distance_Å": 2.01, "stretching_constant_eV_per_Å2": 4.6}, {"to": "3 O", "distance_Å": 2.11, "stretching_constant_eV_per_Å2": 2.2}], "Ga's_neighbours_in_the_pure_crystal": [{"to": "3 O", "distance_Å": 1.93, "stretching_constant_eV_per_Å2": 6.8}, {"to": "3 O", "distance_Å": 2.07, "stretching_constant_eV_per_Å2": 1.5}], "principal_stiffnesses_against_moving_that_atom_alone_eV_per_Å2": {"Ni": [12.8, 15.4, 15.4], "Ga in the pure crystal": [15.2, 19.5, 19.5]}}, "HSE06": {"mean_conductivity_at_300_K_without_free_carriers_W_per_m_K": {"pure": 14.6, "1e17 per cm³": 14.6, "1e18 per cm³": 14.6, "1e19 per cm³": 14.5, "1e20 per cm³": 14.3, "1e21 per cm³": 12.9}, "defects_per_cm3_that_lower_it_by": {"a tenth": 8.5e+20, "half": "over 1e21"}, "with_1e20_defects_per_cm3": {"fall_at_300_K_percent": 1.5, "added_thermal_resistivity_at_300_K_m_K_per_kW": 1.0, "conductivity_at_300_K_with_part_of_the_scattering_W_per_m_K": {"the change of mass alone": 14.5, "the change of the bonds alone": 14.4}, "other_conductivities_W_per_m_K": {"across c, at 300 K": {"pure": 14.7, "with_defects": 14.5}, "along c, at 300 K": {"pure": 14.4, "with_defects": 14.1}, "at 200 K": {"pure": 24.8, "with_defects": 24.2}, "at 400 K": {"pure": 10.4, "with_defects": 10.3}, "at 600 K": {"pure": 6.83, "with_defects": 6.79}, "with boundaries that limit free paths to 20 nm, at 300 K": {"pure": 5.68, "with_defects": 5.58}, "with boundaries that limit free paths to 100 nm, at 300 K": {"pure": 8.57, "with_defects": 8.4}, "with boundaries that limit free paths to 1000 nm, at 300 K": {"pure": 11.9, "with_defects": 11.7}}, "below_which_half_of_the_heat_is_carried_by_relaxation_times_at_300_K": {"frequency_THz": {"pure": 2.6}, "free_path_nm": {"pure": 58}}, "mean_scattering_rates_of_phonons_at_300_K_per_ns": {"1.5 THz": {"by_the_defects": 0.078, "by_their_mass_alone": 0.0064, "by_their_bonds_alone": 0.084, "in_the_pure_crystal": 47}, "2 THz": {"by_the_defects": 0.3, "by_their_mass_alone": 0.022, "by_their_bonds_alone": 0.33, "in_the_pure_crystal": 82}, "3 THz": {"by_the_defects": 2.5, "by_their_mass_alone": 0.16, "by_their_bonds_alone": 2.7, "in_the_pure_crystal": 220}, "4 THz": {"by_the_defects": 16, "by_their_mass_alone": 1.0, "by_their_bonds_alone": 15, "in_the_pure_crystal": 420}, "6 THz": {"by_the_defects": 21, "by_their_mass_alone": 2.7, "by_their_bonds_alone": 12, "in_the_pure_crystal": 470}, "8 THz": {"by_the_defects": 18, "by_their_mass_alone": 3.7, "by_their_bonds_alone": 24, "in_the_pure_crystal": 980}}}, "lowest_resonance": "none up to 8.7 THz, below which over 90% of the pure crystal's heat is carried", "the_guest's_neighbours": [{"to": "3 O", "distance_Å": 2.01, "stretching_constant_eV_per_Å2": 4.6}, {"to": "3 O", "distance_Å": 2.1, "stretching_constant_eV_per_Å2": 2.2}], "Ga's_neighbours_in_the_pure_crystal": [{"to": "3 O", "distance_Å": 1.92, "stretching_constant_eV_per_Å2": 6.3}, {"to": "3 O", "distance_Å": 2.08, "stretching_constant_eV_per_Å2": 1.1}], "principal_stiffnesses_against_moving_that_atom_alone_eV_per_Å2": {"Ni": [12.9, 15.4, 15.4], "Ga in the pure crystal": [14.7, 19.1, 19.1]}}, "PBEsol": {"mean_conductivity_at_300_K_without_free_carriers_W_per_m_K": {"pure": 15.1, "1e17 per cm³": 15.1, "1e18 per cm³": 15.1, "1e19 per cm³": 15.1, "1e20 per cm³": 14.8, "1e21 per cm³": 13.0}, "defects_per_cm3_that_lower_it_by": {"a tenth": 6.7e+20, "half": "over 1e21"}, "with_1e20_defects_per_cm3": {"fall_at_300_K_percent": 1.9, "added_thermal_resistivity_at_300_K_m_K_per_kW": 1.3, "conductivity_at_300_K_with_part_of_the_scattering_W_per_m_K": {"the change of mass alone": 15.1, "the change of the bonds alone": 14.8}, "other_conductivities_W_per_m_K": {"across c, at 300 K": {"pure": 15.4, "with_defects": 15.2}, "along c, at 300 K": {"pure": 14.4, "with_defects": 14.1}, "at 200 K": {"pure": 26.0, "with_defects": 25.2}, "at 400 K": {"pure": 10.8, "with_defects": 10.6}, "at 600 K": {"pure": 6.99, "with_defects": 6.94}, "with boundaries that limit free paths to 20 nm, at 300 K": {"pure": 5.72, "with_defects": 5.6}, "with boundaries that limit free paths to 100 nm, at 300 K": {"pure": 8.75, "with_defects": 8.54}, "with boundaries that limit free paths to 1000 nm, at 300 K": {"pure": 12.3, "with_defects": 12.0}}, "below_which_half_of_the_heat_is_carried_by_relaxation_times_at_300_K": {"frequency_THz": {"pure": 2.5}, "free_path_nm": {"pure": 62}}, "mean_scattering_rates_of_phonons_at_300_K_per_ns": {"1.5 THz": {"by_the_defects": 0.11, "by_their_mass_alone": 0.0071, "by_their_bonds_alone": 0.11, "in_the_pure_crystal": 43}, "2 THz": {"by_the_defects": 0.4, "by_their_mass_alone": 0.025, "by_their_bonds_alone": 0.44, "in_the_pure_crystal": 75}, "3 THz": {"by_the_defects": 3.4, "by_their_mass_alone": 0.18, "by_their_bonds_alone": 3.6, "in_the_pure_crystal": 200}, "4 THz": {"by_the_defects": 18, "by_their_mass_alone": 1.3, "by_their_bonds_alone": 16, "in_the_pure_crystal": 380}, "6 THz": {"by_the_defects": 20, "by_their_mass_alone": 2.8, "by_their_bonds_alone": 12, "in_the_pure_crystal": 420}, "8 THz": {"by_the_defects": 24, "by_their_mass_alone": 3.8, "by_their_bonds_alone": 31, "in_the_pure_crystal": 940}}}, "lowest_resonance": "none up to 8.4 THz, below which over 90% of the pure crystal's heat is carried", "the_guest's_neighbours": [{"to": "3 O", "distance_Å": 2.01, "stretching_constant_eV_per_Å2": 4.4}, {"to": "3 O", "distance_Å": 2.09, "stretching_constant_eV_per_Å2": 2.3}], "Ga's_neighbours_in_the_pure_crystal": [{"to": "3 O", "distance_Å": 1.93, "stretching_constant_eV_per_Å2": 6.1}, {"to": "3 O", "distance_Å": 2.08, "stretching_constant_eV_per_Å2": 1.3}], "principal_stiffnesses_against_moving_that_atom_alone_eV_per_Å2": {"Ni": [12.2, 14.6, 14.6], "Ga in the pure crystal": [13.8, 18.0, 18.0]}}}, "agreement": "At 300 K, 1e20 of these defects per cm³ lower the mean conductivity by 1.6% in r²SCAN, 1.5% in HSE06 and 1.9% in PBEsol. So the methods roughly agree on the added resistivity, whose largest value is 1.27 times the smallest. Beside that of the Ga that it replaces, the guest's mean stiffness is 20% lower in r²SCAN, 17% lower in HSE06 and 17% lower in PBEsol. In every method the change of the bonds alone scatters more than that of mass. None of them has a resonance in the range that was searched.", "structure": {"host": {"cell_in_Å": {"r²SCAN": {"a": 4.996, "c": 13.465}, "HSE06": {"a": 4.986, "c": 13.454}, "PBEsol": {"a": 5.004, "c": 13.452}}, "sites_in_r²SCAN": [["Ga", "12c", 0.0, 0.0, 0.1448], ["O", "18e", 0.3033, 0.0, 0.25]], "starting_structure": "a measured one from the Crystallography Open Database"}, "the_guest's_place_in_r²SCAN_as_fractions_of_the_cell": [0.0, 0.0, 0.147], "nearby_atoms_in_r²SCAN_in_Å_from_the_guest_with_x_along_a_and_y_in_the_plane_of_a_and_b": [["Ni", 0.0, 0.0, 0.0], ["O", 1.03, 1.48, -0.88], ["O", -1.8, 0.15, -0.88], ["O", 0.77, -1.64, -0.88], ["O", 1.55, 0.0, 1.43], ["O", -0.77, 1.34, 1.43], ["O", -0.78, -1.34, 1.43], ["Ga", 0.0, 0.0, 2.75], ["Ga", -2.47, 1.42, 0.55], ["Ga", 0.0, -2.85, 0.55], ["Ga", 2.46, 1.43, 0.55]]}, "notes": {"on all the methods": ["These values are for this defect alone, spread at random, with no clusters or precipitates. The higher concentrations may be far more than the crystal can dissolve.", "A charged defect comes with free carriers or with other defects that balance its charge, and their own scattering is left out, as is any heat that carriers conduct. For a shallow dopant, the free carriers can scatter more than the dopant does.", "The charge's pull on the ions is included only within the supercell. In 16 tests in r²SCAN, carrying it on to 11 Å by Coulomb's law typically raised the added resistivity by about 10% (from −4 to +21%), so it's probably a little low here, unless other charges screen that pull. The rates at the lowest frequencies typically rose by half, and at most nearly threefold, while some others fell. In 56 more tests it moved the lowest resonance by over 10% in about a tenth, and at most by a factor of two.", "Scattering by the defect's spin, or by its hopping between equivalent distortions, is left out.", "Spin–orbit coupling is left out.", "In r²SCAN, the added resistivity at 1e20 per cm³ changes by 1.1% without the finest mesh of wavevectors, by relaxation times, and by 10% if the second neighbours' own force constants come from the strain alone.", "One of the pure crystal's shear moduli can be found from its long waves in two ways, which elasticity requires to agree. As speeds of sound, they differ by 13% in r²SCAN, probably from errors in the supercell's most distant force constants. ", "The pure crystal's own force constants and scattering rates were calculated once beforehand, in 842 core-hours, which the runs below leave out.", "VASP prints its BRMIX warning once in a charged cell's first, rough run, since that starts from neutral atoms' density. That one is harmless."]}, "run_times": ["r²SCAN relaxation in VASP, 2 runs (80 atoms): 642 to 3,147 s each on 16 vCPUs (AMD EPYC, Intel Xeon).", "r²SCAN force constants in VASP, 5 runs (80 atoms): 1,353 to 2,372 s each on 16 vCPUs (AMD EPYC, Intel Xeon).", "the change in the force constants, and the supercell's stability, 4 runs: 1 to 3 s each on 4 vCPUs (AMD EPYC, Intel Xeon).", "r²SCAN relaxation in VASP (160 atoms): 9,786 s on 32 vCPUs (AMD EPYC).", "r²SCAN force constants in VASP, 3 runs (160 atoms): 7,607 to 9,269 s each on 32 vCPUs (AMD EPYC).", "the T-matrix, and the Boltzmann equation in phono3py, 3 runs: 182 to 261 s each on 16 vCPUs (AMD EPYC).", "the scattering's phase shifts, for any resonances, 3 runs: 65 to 81 s each on 16 vCPUs (AMD EPYC).", "HSE06 relaxation in VASP (80 atoms): 2,190 s on 32 vCPUs (AMD EPYC).", "HSE06 single point, with the orbitals' phases, in VASP (80 atoms): 962 s on 32 vCPUs (Intel Xeon).", "HSE06 force constants in VASP, 3 runs (80 atoms): 5,718 to 7,035 s each on 32 vCPUs (AMD EPYC, Intel Xeon).", "PBEsol relaxation in VASP (80 atoms): 863 s on 16 vCPUs (Intel Xeon).", "PBEsol force constants in VASP (80 atoms): 1,646 s on 16 vCPUs (Intel Xeon)."]}